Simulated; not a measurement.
{"formula": "Mg2TiTa2N6", "space_group": "C2/m", "property": "Seebeck coefficient against doping and temperature", "of": {"carriers": "holes"}, "method": {"name": "Boltzmann equation at a constant relaxation time, on r²SCAN's bands with spin–orbit coupling", "program": "The DFT code and BoltzTraP2 26.3.1", "known_error": "In our only tests with gaps over 1 eV in r²SCAN, on three oxides and TiCoSb, whose gaps reach 2.2 eV, it fell short of all 14 measured coefficients, typically by a third."}, "notes": ["BoltzTraP2 interpolated the bands from 606 k-points that symmetry leaves distinct, and misses further points near the edges by about 1 meV.", "Each mass is that of one parabolic band with as many holes and the same conductivity or Seebeck coefficient. Those are of the holes alone, and count the undoped crystal's own among them.", "The values without an axis are for grains of all orientations side by side. In so low a symmetry the axes are the conductivity's principal ones, which are found anew at each doping and temperature.", "While one sign of carrier conducts, the coefficient depends on how the relaxation time changes with energy, and not on its length. The second set of values has scattering in proportion to the density of states, which in doped crystals missed measurements by more, nearly always falling short, and sometimes had the wrong sign.", "Doping only moves the Fermi level in the static crystal's bands, which is crude at 10²¹ per cm³. Phonon drag and polarons are left out, and whether the crystal can be so doped or so heated isn't calculated."], "caution": "Some of these results are doubtful; see the notes after them.", "values": {"net_doping_per_cm3": [1e+18, 1e+19, 1e+20, 1e+21], "seebeck_coefficient_microvolt_per_K": {"300 K": [485, 294, 148, 75], "600 K": [641, 445, 264, 125], "900 K": [658, 525, 333, 163]}, "seebeck_coefficient_with_scattering_by_density_of_states_microvolt_per_K": {"300 K": [398, 208, 61, 9], "600 K": [517, 321, 143, 44], "900 K": [510, 401, 214, 80]}, "seebeck_coefficient_by_axis_microvolt_per_K": {"best conducting": {"300 K": [483, 292, 146, 64], "600 K": [631, 435, 253, 113], "900 K": [665, 512, 320, 153]}, "second": {"300 K": [485, 294, 146, 63], "600 K": [630, 434, 252, 113], "900 K": [644, 511, 319, 152]}, "third": {"300 K": [504, 317, 212, 148], "600 K": [782, 585, 397, 189], "900 K": [685, 620, 422, 212]}}, "conductivity_over_relaxation_time_1e18_per_ohm_m_s": {"300 K": [0.055, 0.54, 5.0, 40], "600 K": [0.046, 0.46, 4.4, 37], "900 K": [0.042, 0.39, 3.9, 34]}, "conductivity_over_relaxation_time_by_axis_1e18_per_ohm_m_s": {"best conducting": {"300 K": [0.082, 0.8, 7.4, 54], "600 K": [0.066, 0.66, 6.3, 48], "900 K": [0.057, 0.53, 5.2, 43]}, "second": {"300 K": [0.078, 0.77, 7.1, 51], "600 K": [0.063, 0.63, 6.0, 45], "900 K": [0.055, 0.51, 4.9, 41]}, "third": {"300 K": [0.0051, 0.051, 0.49, 16], "600 K": [0.0094, 0.095, 1.1, 18], "900 K": [0.016, 0.14, 1.5, 18]}}, "undoped_seebeck_coefficient_microvolt_per_K": {"600 K": 18, "900 K": -6}, "undoped_seebeck_coefficient_with_scattering_by_density_of_states_microvolt_per_K": {"600 K": -212, "900 K": -184}, "undoped_seebeck_coefficient_by_axis_microvolt_per_K": {"best conducting": {"600 K": -3, "900 K": -18}, "second": {"600 K": 229, "900 K": 109}, "third": {"600 K": -452, "900 K": -214}}, "undoped_conductivity_over_relaxation_time_1e18_per_ohm_m_s": {"600 K": 0.00024, "900 K": 0.016}, "undoped_conductivity_over_relaxation_time_by_axis_1e18_per_ohm_m_s": {"best conducting": {"600 K": 0.00034, "900 K": 0.021}, "second": {"600 K": 0.00028, "900 K": 0.018}, "third": {"600 K": 0.00011, "900 K": 0.0088}}, "undoped_carriers_of_each_sign_per_cm3": {"600 K": 2600000000000000.0, "900 K": 1.9e+17}, "fermi_level_below_the_valence_band_top_eV": {"300 K": [-0.08, -0.01, 0.07, 0.22], "600 K": [-0.23, -0.11, 0.02, 0.2], "900 K": [-0.42, -0.24, -0.05, 0.17]}, "conductivity_mass_in_electron_masses": {"300 K": [0.51, 0.52, 0.56, 0.7], "600 K": [0.61, 0.61, 0.63, 0.76], "900 K": [0.71, 0.72, 0.73, 0.83]}, "seebeck_mass_in_electron_masses": {"300 K": [0.93, 0.97, 1.3, 2.6], "600 K": [1.6, 1.6, 1.8, 2.4], "900 K": [2.0, 2.0, 2.0, 2.3]}, "highest_power_factor_over_relaxation_time_1e10_W_per_m_K2_s": {"300 K": 23, "600 K": 58, "900 K": 90}, "doping_at_that_power_factor_per_cm3": {"300 K": 9e+20, "600 K": 9e+20, "900 K": 1e+21}, "seebeck_coefficient_at_that_power_factor_microvolt_per_K": {"300 K": 79, "600 K": 129, "900 K": 163}, "with_a_coefficient_of_at_least_100_microvolt_per_K": {"highest_power_factor_over_relaxation_time_1e10_W_per_m_K2_s": {"300 K": 18}, "doping_at_that_power_factor_per_cm3": {"300 K": 4e+20}, "seebeck_coefficient_at_that_power_factor_microvolt_per_K": {"300 K": 101}}, "gap_of_these_bands_eV": 1.05}, "structure": {"cell": {"a": 5.28, "b": 9.208, "c": 5.334, "beta": 108.17}, "sites": [["Mg", "4g", 0, 0.1656, 0], ["Ti", "2c", 0, 0, 0.5], ["Ta", "4h", 0, 0.3355, 0.5], ["N", "4i", 0.2496, 0, 0.2834], ["N", "8j", 0.2324, 0.1732, 0.7223]], "relaxed_in": "r²SCAN", "starting_structure": "a calculated one from the Alexandria database"}, "ground_state": {"method": "r²SCAN", "program": "dft", "energy_above_hull_meV_per_atom": 79, "magnetic_order": "none"}, "notes_on_the_results": {"notes": ["The undoped crystal's own electrons and holes change the coefficient by 10 μV/K or more up to 10¹⁸ per cm³ at 900 K, and the second set's often at heavier doping and lower temperature too. Those values hang on the gap, and on giving electrons and holes the same relaxation time. r²SCAN usually makes a gap too narrow. HSE06 gives these bands a gap of 1.65 eV.", "The bands have a gap of 1.05 eV, against a gap of 1.08 eV without spin–orbit coupling.", "Within 0.3 eV of their top, the valence bands have maxima at Γ (one valley), at Γ (one valley, 0.08 eV lower), at a point near k = (0.29, 0.26, −0.08) (4 valleys, 0.19 eV lower) and at a point near k = (0, 0.55, 0) (2 valleys, 0.19 eV lower). Here k is in the reciprocal axes of the conventional cell. Valleys with a barrier of under 15 meV between them count as one.", "The undoped values hang on the gap, and the coefficient above all on the assumption that electrons and holes have the same relaxation time. At 600 K the two sets disagree even in its sign, so the bands alone don't settle it. At 600 K they hold only for a perfect crystal, since a real one's defects can outnumber so few carriers. At 300 K the gap is too wide for the sums to give them.", "The highest power factor is sought among the dopings of 10¹⁷ to 10²¹ per cm³ that give the coefficient the carriers' own sign, and leave the Fermi level within 0.5 eV of the gap. At 900 K it is still rising at one of those limits. At 300 K its coefficient is under 100 μV/K in size, so the carriers' own conduction of heat would leave a poor thermoelectric.", "The remaining notes are on the crystal's structure and ground state.", "At its size, the gap in r²SCAN is typically 20 to 40% too narrow, by our tests, and can be under half the real one."]}, "run_times": {"this_property": ["r²SCAN+SOC single point with band energies, 3 runs (11 atoms, 80 k-points): from 10 s (bands at 94 k-points) to 67 s (bands at 250 k-points) on 16 vCPUs (Intel Xeon), summing to 2.3 min.", "BoltzTraP2, band interpolation and Boltzmann transport (11 atoms, 7 bands, 606 irreducible k-points): 7 s on 4 vCPUs (AMD EPYC).", "BoltzTraP2, band interpolation and search for valleys (11 atoms, 7 bands, 606 irreducible k-points): 7 s on 4 vCPUs (AMD EPYC).", "Together these used 37 vCPU-minutes."]}}